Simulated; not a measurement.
{"formula": "Ca2Cu5Si3", "space_group": "Ibam", "property": "plasma frequency and Fermi velocity", "method": {"name": "r²SCAN", "program": "The DFT code and BoltzTraP2 26.3.1", "known_error": "In our tests on 28 metals, its plasma frequencies missed the measured ones by 13% in the median and were mostly too high, most of all in the magnets Fe and FeSn, at 1.7 and 2.6 times the measured."}, "notes": ["BoltzTraP2 interpolated the bands from 6141 irreducible k-points. The sums over the Fermi surface are at 300 K, without spin–orbit coupling. The plasma frequency is Drude's, unscreened. All electrons are taken to have one mean free path λ, which isn't calculated. Correlations that make electrons heavier are left out."], "structure": {"cell": {"a": 9.879, "b": 11.267, "c": 5.755}, "sites": [["Ca", "8j", 0.2439, 0.1253, 0], ["Cu", "4a", 0, 0, 0.25], ["Cu", "8g", 0, 0.2539, 0.25], ["Cu", "8j", 0.1383, 0.385, 0], ["Si", "4b", 0.5, 0, 0.25], ["Si", "8j", 0.1254, 0.8703, 0]], "relaxed_in": "r²SCAN", "starting_structure": "a calculated one from the Alexandria database"}, "values": {"plasma_frequency_eV": 3.78, "rms_fermi_velocity_1e5_m_per_s": 4.94, "resistivity_times_mean_free_path_1e-16_ohm_m2": 18.2, "lowest_plasma_frequency_eV": 3.29, "highest_plasma_frequency_eV": 4.31, "resistivity_times_mean_free_path_along_best_axis_1e-16_ohm_m2": 14.0, "resistivity_times_mean_free_path_along_worst_axis_1e-16_ohm_m2": 24.2}, "ground_state": {"method": "r²SCAN", "program": "dft", "energy_above_hull_meV_per_atom": 45, "magnetic_order": "none"}, "notes_on_the_results": {"notes": ["The plasma frequency is 4.31 eV along c, 3.68 along a and 3.29 along b, with a root mean square of 3.78. On their own k-mesh, these sums have 0.36 states per eV and atom at the Fermi level.", "The resistivity times λ is 14.0 × 10⁻¹⁶ Ω m² along c, 19.3 along a and 24.2 along b, with a harmonic mean of 18.2."]}, "run_times": {"this_property": ["r²SCAN single point with band energies, 24 runs (20 atoms, 144 k-points): from 23 s (bands at 51 k-points) to 2.0 min (bands at 614 k-points) on 16 vCPUs (AMD EPYC), summing to 28 min.", "BoltzTraP2, band interpolation and Boltzmann transport, 5 runs (20 atoms, 9 bands): from 4 s (51 irreducible k-points) to 23 s (1,976 irreducible k-points) on 4 vCPUs (Intel Xeon), summing to 44 s.", "BoltzTraP2, band interpolation and Boltzmann transport (20 atoms, 9 bands, 6,141 irreducible k-points): 1.8 min on 32 vCPUs (Intel Xeon).", "Together these used 8.5 vCPU-hours."]}}